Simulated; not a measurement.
{"formula": "La6AsSe5", "space_group": "C2/m", "property": "optical response and colour of a metal", "method": {"name": "r²SCAN+rVV10", "program": "dft", "known_error": "In our tests on 21 metals, its reflectance near 633 nm missed the measured one by 4 percentage points in the median, but by 19 to 28 in copper, TiN and AuAl₂, and in an earlier test by 38 in VN."}, "notes": ["The spectrum is that of independent particles, without local fields or spin–orbit coupling. The free electrons' damping isn't calculated, but taken as 0.1 eV. The transitions between bands are smeared by 0.1 eV, and their lifetimes, which would smooth peaks and dips, are left out.", "A reflectance is a flat surface's at normal incidence, and the colour is that of its mirror reflection in daylight. They and ε are means over polarisations. The film is free-standing and has that mean ε, and the sunlight is AM1.5G. The sphere is far smaller than the wavelength, and a value for a range is a mean over photon energy. The dip is the lowest clear local minimum from 390 to 750 nm, and its place is only rough.", "r²SCAN+rVV10 misplaces the f levels of La, so the transitions from or to them are unreliable.", "The lowest plasmon is taken as the first energy at which ε₁ rises through zero with an ε₂ under 2, or under 5 if that zero is sharp. The strongest peak of energy loss can lie far higher. Over 8 eV ε₁ often grazes zero, so the plasmon can be many eV wide, and another zero could have counted. Its energy hasn't been tested against measurement."], "structure": {"cell": {"a": 7.462, "b": 12.934, "c": 7.473, "beta": 109.48}, "sites": [["La", "4i", 0.2466, 0, 0.7533], ["La", "8j", 0.2465, 0.1643, 0.2465], ["As", "2a", 0, 0, 0], ["Se", "2d", 0, 0.5, 0.5], ["Se", "4g", 0, 0.3333, 0], ["Se", "4h", 0, 0.1676, 0.5]], "relaxed_in": "r²SCAN+rVV10", "starting_structure": "a calculated one from the Alexandria database"}, "values": {"unscreened_plasma_energy_of_free_electrons_eV": 4.75, "least_unscreened_plasma_energy_over_polarisations_eV": 4.61, "polarisation_of_plasmon_and_onset": "none, as they are those of the mean ε", "lowest_plasmon_eV": 11.39, "interband_onset_eV": null, "reflectance_percent": {"450 nm": 18, "550 nm": 16, "633 nm": 15, "650 nm": 19}, "permittivity_at_633_nm": {"ε1": 0.61, "ε2": 2.1}, "dip_in_reflectance": {"wavelength_nm": 600, "reflectance_percent": 13}, "interband_ε2": {"0.5 eV": 4.3, "0.75 eV": 2.1, "1 eV": 1.5, "1.25 eV": 1.1, "1.5 eV": 1.4, "2 eV": 1.9, "3 eV": 3.2, "5 eV": 6.8}, "colour_CIELAB": {"L*": 46, "a*": -3, "b*": -3, "C*": 4}, "sunlight_absorbed_by_an_opaque_piece_percent": 49, "daylight_through_a_10_nm_film_percent": 74, "width_of_hyperbolic_range_eV": 0.0, "absorption_of_a_small_sphere_in_water_um2_per_um3": {"400 to 700 nm": 19, "700 to 1350 nm": 28}, "mean_interband_ε2_from_800_to_2500_nm": 1.8}, "ground_state": {"method": "r²SCAN+rVV10", "program": "dft", "energy_above_hull_meV_per_atom": 0, "magnetic_order": "none"}, "notes_on_the_results": {"notes": ["The free electrons' plasma energy is 4.75 eV (4.9 at 5° from a, 4.7 along b and 4.6 nearly perpendicular to the ab plane). The mean ε₁ first rises through zero at 1.89 eV, but with an ε₂ of 2.0 that is too damped to count as a plasmon. With such a loss a zero counts only if its width is under a fifth of its energy, and this one's width is 0.40 eV. The lowest zero that is sharp, or has little loss, is the plasmon at 11.39 eV.", "Up to 8 eV, the mean ε₂ of the transitions between bands has local peaks of 3.4 at 2.9 eV, 6.5 at 4.3 eV and 9.1 at 5.3 eV. It is already over 1 at 0.3 eV, the lowest energy that is looked at, so no onset is given. A clear window, in which it stays under 1 just above the plasmon, is looked for only where the plasmon lies under 5 eV.", "Between 0.5 and 5 eV, a small sphere of it in water absorbs with its most prominent peak at 1.58 eV, where its cross-section for each volume is 79 μm² per μm³ and ε is −3.5 + 2.1i. The sphere's plasmon needs ε₁ near −3.5 and a small ε₂.", "From 7.22 eV to 7.44 eV, ε₁ is negative for one polarisation and positive for another, and that is the widest of several such stretches. But to count as hyperbolic it has to be larger in size than ε₂ in both, and no such range is 0.05 eV wide. Within that stretch it comes nearest at 7.33 eV, where ε is −0.36 + 7.3i at 21° from c and 0.37 + 7.1i along b."]}, "run_times": {"this_property": ["r²SCAN+rVV10 single point with independent-particle optics (12 atoms, 192 k-points, 48-point k-mesh for the optics, 249 bands, k·p interpolation between the k-points): 1.7 min on 16 vCPUs (AMD EPYC)."]}}